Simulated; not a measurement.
{"formula": "Rb3CeNp2S6", "space_group": "C2/m", "property": "refractive index and optical absorption", "method": {"name": "r²SCAN+rVV10 by independent particles, moved to HSE06's gap, without excitons, local fields, phonons or spin–orbit coupling", "program": "dft", "known_error": "We have no test on magnets, and in our tests on 54 other crystals with direct gaps over 1.2 eV, it missed the refractive index measured below the gap by 3% on average."}, "notes": ["Spin–orbit coupling, which is left out, splits a partly filled f shell, and may change the gap and this spectrum markedly.", "The onsets share the error of HSE06's gap. We have no test on such magnets, and in our tests on four magnetic dioxides of actinides HSE06 missed the measured gap by 0.3 eV on average.", "Coordinates of k are in the reciprocal axes of the conventional cell.", "The remaining notes are on the crystal's structure and ground state.", "r²SCAN leaves the 4f electron of trivalent Ce at the Fermi level, which can make an insulator a metal. A partly filled 4f shell has several states in r²SCAN, and a calculation can end in one that is up to 0.1 eV per atom above the lowest.", "A partly filled 5f shell has several states in r²SCAN, and a calculation can end in one that is up to 0.1 eV per atom above the lowest, with another gap and another ranking of the magnetic orders.", "The ground state's moments on neptunium are the spins alone, without the orbital moments that spin–orbit coupling brings. The real moments on neptunium, and their order, may be quite different, or they may vanish.", "r²SCAN puts the filled 5f levels of neptunium too high and the empty ones too low, so the real gap may be much wider than r²SCAN's.", "r²SCAN+rVV10 can choose the wrong magnetic order, or give one to a crystal that really has none."], "caution": "Some of these results are doubtful; see the notes after them.", "values": {"refractive_index_at_long_wavelengths": 2.25, "electronic_permittivity": 5.05, "refractive_index_at_589_nm": 2.62, "refractive_index_at_589_nm_by_polarisation": {"perpendicular to the ab plane": 2.22, "along b": 2.44, "along a": 3.12}, "birefringence_at_long_wavelengths": 0.337, "birefringence_at_589_nm": 0.902, "abbe_number": null, "onset_of_direct_absorption_at_1_per_μm_eV": 1.82, "onset_above_band_gap_eV": 0.25, "onset_of_direct_absorption_at_10_per_μm_eV": 2.32, "direct_absorption_at_589_nm_per_μm": 3.5, "efficiency_of_an_ideal_solar_cell_0.5_μm_thick_by_direct_absorption_percent": 21.8}, "structure": {"cell": {"a": 7.265, "b": 12.584, "c": 7.97, "beta": 107.69}, "sites": [["Rb", "2a", 0, 0, 0], ["Rb", "4g", 0, 0.3344, 0], ["Ce", "2d", 0, 0.5, 0.5], ["Np", "4h", 0, 0.1668, 0.5], ["S", "4i", 0.2286, 0, 0.6972], ["S", "8j", 0.2345, 0.3314, 0.6976]], "relaxed_in": "r²SCAN+rVV10", "starting_structure": "a calculated one from the Alexandria database"}, "ground_state": {"method": "r²SCAN+rVV10", "program": "dft", "energy_above_hull_meV_per_atom": 0, "magnetic_order": "ferromagnetic", "kind_of_order_is_decided_in_this_method": false}, "notes_on_the_results": {"notes": ["Every transition is moved up by 1.23 eV, which makes the least direct gap 1.82 eV, as in HSE06. The band gap in HSE06 is 1.58 eV, and without phonons nothing is absorbed between the two.", "The transition across r²SCAN+rVV10's least direct gap, at the zone-boundary point k = (0.5, 0.5, −0.5), is weak: its Kane energy 2|p|²/m is 0.19 eV, as a mean over polarisations. The first transition at that point whose mean Kane energy is 1 eV or more lies 2.69 eV higher.", "Some polarisation reaches 1 per μm at 1.82 eV, and at 2.15 eV all of them do, a spread of 0.33 eV. The first polarisation lies nearly perpendicular to the bc plane and the last perpendicular to the ab plane, 82° apart.", "Up to 9 eV, the mean ε₂, smoothed by 0.1 eV, has peaks of 3.0 at 2.5 eV and 4.5 at 6.0 eV.", "Light of 589 nm lies above the direct gap, so the index there is the real part of a complex one, which we haven't tested and which can change fast with the wavelength. The mean index doesn't rise from 656 nm to 486, where it is 2.56 and 2.35, so it has no Abbe number.", "Sunlight (AM1.5G) offers 26.3 mA/cm² above the band gap of 1.58 eV, of which a film 500 nm thick on a mirror, with no reflection at its front, absorbs 18.6 by direct transitions. With only the radiative loss of a perfect absorber with that gap, a film's efficiency would be 21.8%. That is as uncertain as the absorption near the edge.", "The shift exceeds the gap that it corrects, so the strength of the absorption near the edge is uncertain. Where that absorption is strong, the index is uncertain too, even at long wavelengths. In a magnet one shift for all transitions is crude, and those within an ion's own shell, which colour many such crystals, are missing. With Np, spin–orbit coupling could lower the edge by anything from almost nothing to about 1.2 eV, and no value from this spectrum is corrected for that. If p, d or f levels of Np form a band edge, spin–orbit coupling mixes them, which can brighten a weak or forbidden transition, though not one that parity forbids, and can shrink the spread between polarisations. r²SCAN+rVV10 misplaces the f levels of Ce and Np, so the transitions from or to them are unreliable.", "The remaining notes are on the crystal's structure and ground state.", "The magnetic order is undecided, since an order that lay near or below parallel spins in rougher runs has no final run on this structure."]}, "run_times": {"this_property": ["HSE06 single point with band energies, 2 runs (12 atoms, 3×3×3 k-mesh, bands at 7 k-points, spin-polarised): 4.8 to 6.2 min each on 16 vCPUs (AMD EPYC).", "PBEsol+U single point, 2 runs (12 atoms, 8 k-points, spin-polarised): 18 s to 3.3 min each on 4 vCPUs (AMD EPYC).", "PBEsol+U search for the lowest filling of the orbitals (12 atoms, 8 k-points, spin-polarised, light settings): 76 s on 4 vCPUs (Intel Xeon).", "r²SCAN+rVV10 single point with independent-particle optics, 2 runs (12 atoms, 108 k-points, spin-polarised): 2.5 min (1 k-point for the optics, 56 empty bands) and 10 min (98 empty bands, k·p interpolation between the k-points) on 16 vCPUs (AMD EPYC).", "Together these used 6.6 vCPU-hours."]}}